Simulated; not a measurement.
{"material": "amorphous Hf₇₉Ta₁₁Al₁₀ oxide", "family": "amorphous high-κ oxides", "design": {"base": "Hf", "second": "Ta", "second_percent": 11, "third": "Al", "third_percent": 10, "fourth": null, "fourth_percent": 0, "nitrogen": 0}, "nominal_atomic_percent": {"Al": 3.33, "Hf": 26.29, "O": 66.72, "Ta": 3.66}, "method": "One cell of this glass, which learned potentials quenched from the melt and DFT then relaxed. One cell's values scatter about the glass's. Springs kept the hot anions from pairing. So fast a quench leaves more disorder than a real glass has, and the composition may really crystallise or unmix. VASP then calculated the cells in r²SCAN+rVV10 at one k-point, without spin. A cell counts as relaxed if no force is over 0.15 eV/Å. A learned potential proposes how the ions follow a strain or a field, and directions in which it slides are pinned. That can leave one cell's modulus a fifth too high. The moduli are Voigt's averages, an upper bound. Neighbours are counted within 1.32 times the cation's usual distance to its three nearest anions, and their means are over the cations. The mean bond length averages each kind of bond's median. The formation energy is from the elements' crystals and molecules, whose runs had their own cutoff and k-meshes, with no correction. The electrons' responses are plain r²SCAN's. The spectrum is of independent electrons on a finer mesh, with the empty bands raised by HSE06's shift. Tauc's line is fitted where α is 30,000 to 200,000 per cm, and no gap is given where it ends well below the cells' lowest transitions. The index is at 633 nm, from ε∞ in a finite field, with that spectrum's dispersion.", "check_against_measurements": {"summary": "Against measurements on dense films and bulk glasses of oxides and oxynitrides, this method's mean error, and its root-mean-square error in a change, were: density 1% low and 5% (45 cases); Young's modulus 18% low and 21% (29 cases); index 1% high and 3% (34 cases); dielectric constant κ 3% low and 37% (76 cases); Tauc gap 13% low and 23% (31 cases, and 1 with no value). Over amorphous materials of all sorts, they were 1% high and 2% for 50 bond lengths, and 1% high and 13% for 53 coordination numbers. No formation energy or thermal conductivity was compared.", "properties": {"density": {"bar": "met", "least_change_taken_as_resolved": "12%"}, "Young's modulus": {"bar": "missed, with an error in a change of 21% (23% among films), against a bar of 11% and 64% for predicting no change", "least_change_taken_as_resolved": "26%"}, "refractive index": {"bar": "missed, with an error in a change of 4.1% among films, against a bar of 3.5% and 19% for predicting no change", "least_change_taken_as_resolved": "7%"}, "dielectric constant κ": {"bar": "missed, with an error in a change of 37% (45% among films), against a bar of 15% and 90% for predicting no change", "least_change_taken_as_resolved": "57%"}, "Tauc gap": {"bar": "missed, with an error in a change of 23%, against a bar of 9% and 39% for predicting no change", "least_change_taken_as_resolved": "26%"}, "mean bond length": {"bar": "missed, with an error in a change of 2.7% among films, against a bar of 2% and 22% for predicting no change", "least_change_taken_as_resolved": "4%"}, "mean coordination number": {"bar": "missed, with an error in a change of 13% (15% among films), against a bar of 10% and 69% for predicting no change", "least_change_taken_as_resolved": "17%"}}}, "atoms_in_the_cell": {"Al": 4, "Hf": 26, "O": 68, "Ta": 4}, "density_g_per_cm3": 8.794, "youngs_modulus_gpa": 147.718, "mean_coordination": 6.088, "mean_bond_length_angstrom": 2.059, "formation_energy_ev_per_atom": -3.579, "bulk_modulus_gpa": 119.511, "shear_modulus_gpa": 57.078, "failures": [], "structure_from_the_learned_potential": {"cubic_cell_side_angstrom": 10.78, "positions_angstrom": {"Al": [[5.286, 4.599, 6.901], [7.091, 6.693, 6.71], [9.513, 6.391, 2.546], [5.737, 1.455, 5.497]], "Hf": [[3.426, 4.905, 9.762], [9.913, 8.379, 8.12], [6.842, 3.957, 4.169], [4.168, 8.531, 1.232], [3.274, 9.723, 4.451], [0.122, 1.586, 9.746], [5.772, 5.804, 1.759], [8.994, 10.172, 0.688], [9.582, 5.548, 5.512], [7.246, 2.432, 0.903], [1.917, 5.289, 6.737], [10.727, 3.658, 2.224], [0.03, 5.437, 9.933], [4.327, 7.971, 7.455], [2.114, 8.762, 9.599], [8.547, 1.144, 3.481], [0.436, 8.306, 4.563], [7.15, 8.176, 9.915], [1.794, 6.408, 1.978], [4.682, 1.17, 2.665], [2.237, 3.118, 4.461], [8.237, 4.093, 8.698], [8.184, 9.911, 5.975], [7.251, 0.759, 8.671], [4.127, 6.626, 4.576], [9.842, 2.434, 6.307]], "O": [[9.95, 0.067, 2.435], [7.584, 0.617, 1.648], [9.203, 7.413, 4.159], [9.459, 4.333, 7.091], [6.952, 10.071, 10.195], [2.179, 0.874, 9.191], [9.415, 0.67, 5.294], [8.949, 2.692, 2.071], [8.792, 5.732, 9.702], [10.125, 3.458, 9.645], [3.815, 6.561, 2.094], [7.141, 2.721, 9.756], [3.808, 9.833, 10.501], [8.592, 2.952, 4.733], [0.421, 10.535, 0.28], [5.691, 3.22, 5.833], [8.119, 8.748, 1.816], [4.311, 9.913, 2.645], [0.654, 2.296, 0.821], [6.731, 5.032, 7.8], [8.395, 2.147, 7.656], [1.674, 9.791, 5.744], [5.199, 1.044, 8.903], [5.311, 6.298, 6.256], [6.629, 3.913, 2.068], [7.558, 5.483, 5.29], [0.557, 7.314, 9.201], [5.645, 7.678, 3.237], [1.548, 10.043, 3.233], [1.903, 5.438, 0.219], [7.719, 6.355, 2.366], [10.389, 5.455, 1.201], [0.704, 9.685, 8.328], [2.218, 8.143, 0.788], [3.38, 2.947, 10.136], [2.446, 7.715, 3.934], [9.776, 4.948, 3.579], [0.636, 3.853, 5.689], [10.019, 9.007, 6.09], [5.824, 7.604, 0.512], [1.629, 4.592, 2.97], [0.205, 7.483, 2.63], [8.363, 9.83, 7.984], [7.18, 8.186, 5.55], [9.038, 0.885, 10.022], [3.424, 7.266, 9.174], [2.898, 0.911, 1.389], [5.068, 5.079, 0.042], [5.323, 1.632, 0.818], [6.293, 7.777, 8.149], [3.254, 9.667, 7.872], [2.889, 6.98, 6.525], [4.415, 0.564, 4.774], [0.529, 6.613, 5.705], [3.162, 4.785, 5.185], [3.75, 2.699, 3.299], [3.802, 4.592, 7.782], [7.618, 10.075, 3.968], [4.482, 8.578, 5.465], [6.649, 0.46, 6.602], [1.425, 4.813, 8.581], [9.129, 8.538, 10.09], [8.858, 6.896, 7.158], [5.311, 5.192, 3.716], [0.254, 1.378, 7.639], [2.378, 1.64, 6.076], [0.781, 2.054, 3.363], [6.457, 1.797, 3.811]], "Ta": [[1.078, 0.577, 1.947], [7.45, 8.145, 3.499], [1.848, 0.246, 7.243], [3.893, 1.167, 10.205]]}}, "structure_relaxed_by_dft": {"cubic_cell_side_angstrom": 10.74, "positions_angstrom": {"Al": [[5.24, 4.579, 6.872], [7.076, 6.644, 6.7], [9.445, 6.438, 2.52], [5.715, 1.47, 5.5]], "Hf": [[3.374, 4.888, 9.719], [9.926, 8.394, 8.016], [6.841, 3.953, 4.12], [4.206, 8.476, 1.196], [3.271, 9.687, 4.426], [0.068, 1.615, 9.723], [5.723, 5.72, 1.742], [8.92, 10.05, 0.655], [9.564, 5.504, 5.474], [7.267, 2.353, 0.856], [1.893, 5.292, 6.726], [10.674, 3.699, 2.156], [10.728, 5.504, 9.872], [4.35, 7.948, 7.442], [2.125, 8.768, 9.558], [8.538, 1.137, 3.453], [0.443, 8.297, 4.541], [7.295, 7.807, 9.897], [1.773, 6.432, 1.961], [4.704, 1.147, 2.661], [2.211, 3.136, 4.419], [8.149, 4.073, 8.692], [8.124, 9.892, 5.948], [7.22, 0.687, 8.689], [4.107, 6.601, 4.567], [9.785, 2.441, 6.311]], "O": [[9.907, 0.057, 2.397], [7.506, 0.546, 1.677], [9.174, 7.354, 4.175], [9.391, 4.327, 7.11], [7.07, 9.839, 10.138], [2.162, 0.872, 9.179], [9.343, 0.689, 5.289], [8.932, 2.663, 2.055], [8.556, 5.861, 9.725], [9.986, 3.54, 9.708], [3.795, 6.524, 2.036], [7.018, 2.718, 9.692], [3.816, 9.802, 10.47], [8.597, 2.993, 4.715], [0.397, 10.537, 0.23], [5.677, 3.224, 5.811], [8.266, 8.545, 1.836], [4.305, 9.863, 2.615], [0.671, 2.315, 0.786], [6.684, 5.024, 7.769], [8.366, 2.136, 7.687], [1.686, 9.773, 5.731], [5.178, 0.977, 8.889], [5.28, 6.276, 6.243], [6.599, 3.835, 2.022], [7.529, 5.473, 5.279], [0.607, 7.296, 9.071], [5.592, 7.645, 3.23], [1.542, 10.024, 3.222], [1.823, 5.44, 0.191], [7.637, 6.248, 2.442], [10.304, 5.523, 1.166], [0.724, 9.696, 8.273], [2.217, 8.133, 0.776], [3.353, 2.946, 10.112], [2.446, 7.679, 3.901], [9.755, 4.961, 3.524], [0.592, 3.876, 5.664], [9.972, 9.006, 6.007], [5.874, 7.519, 0.533], [1.62, 4.597, 2.928], [0.199, 7.505, 2.626], [8.455, 9.887, 7.931], [7.138, 8.143, 5.546], [8.92, 0.998, 10.123], [3.44, 7.25, 9.161], [2.891, 0.911, 1.386], [5.04, 5.057, 10.732], [5.324, 1.596, 0.805], [6.325, 7.712, 8.146], [3.266, 9.652, 7.846], [2.88, 6.978, 6.53], [4.419, 0.55, 4.764], [0.529, 6.611, 5.702], [3.131, 4.781, 5.17], [3.731, 2.662, 3.291], [3.751, 4.573, 7.748], [7.614, 9.992, 3.922], [4.468, 8.546, 5.453], [6.614, 0.455, 6.605], [1.358, 4.765, 8.556], [9.221, 8.495, 10.005], [8.842, 6.88, 7.138], [5.271, 5.145, 3.701], [0.27, 1.428, 7.634], [2.361, 1.682, 6.025], [0.747, 2.078, 3.318], [6.464, 1.787, 3.831]], "Ta": [[1.051, 0.594, 1.932], [7.408, 8.065, 3.535], [1.872, 0.28, 7.229], [3.875, 1.159, 10.201]]}}, "run_times": ["melt and quench on the learned potential PET-MAD-S 1.6 (with VASP's single points, to correct its pressure), 6 runs (99 to 102 atoms): 3,009 to 6,540 s each on 4 vCPUs (Intel Xeon).", "r²SCAN+rVV10 relaxation in VASP, 6 runs (99 to 102 atoms): 423 to 1,664 s each on 16 vCPUs (AMD EPYC).", "r²SCAN response to a field in VASP, 4 runs (99 to 102 atoms): 1,259 to 1,919 s each on 16 vCPUs (AMD EPYC, Intel Xeon).", "r²SCAN+rVV10 force constants in VASP, 4 runs (99 to 102 atoms): 581 to 1,580 s each on 16 vCPUs (AMD EPYC, Intel Xeon).", "r²SCAN+rVV10 elastic constants in VASP, 6 runs (99 to 102 atoms): 633 to 1,279 s each on 16 vCPUs (AMD EPYC, Intel Xeon).", "HSE06 levels in VASP, 4 runs (99 to 102 atoms): 184 to 438 s each on 16 vCPUs (AMD EPYC).", "r²SCAN optical spectrum in VASP, 4 runs (99 to 102 atoms): 506 to 1,109 s each on 16 vCPUs (AMD EPYC, Intel Xeon)."]}